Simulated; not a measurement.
{"formula": "LiVO(PO4)·2H2O", "space_group": "Cmce", "property": "refractive index and optical absorption", "method": {"name": "r²SCAN+U by independent particles, moved to HSE06's gap, without excitons, local fields, phonons or spin–orbit coupling", "program": "dft", "known_error": "We have no test on magnets, and in our tests on 54 other crystals with direct gaps over 1.2 eV, it missed the refractive index measured below the gap by 3% on average."}, "notes": ["In a magnet one shift for all transitions is crude, and those within an ion's own shell, which colour many such crystals, are missing.", "The onsets share the error of HSE06's gap. In our tests on seven magnetic oxides of Ti or V, HSE06's gap was 0.9 to 2.2 eV wider than the measured one.", "Coordinates of k are in the reciprocal axes of the conventional cell.", "The remaining notes are on the crystal's structure and ground state.", "r²SCAN+U can choose the wrong magnetic order, or give one to a crystal that really has none.", "A U can give moments to a compound with one d electron that really has none, as it does the metal SrVO₃, and VO₂, whose ions really pair."], "caution": "The crystal's structure or ground state is in some doubt; see the notes after the results.", "values": {"refractive_index_at_long_wavelengths": 1.67, "electronic_permittivity": 2.79, "refractive_index_at_589_nm": 1.69, "refractive_index_at_589_nm_by_polarisation": {"along a": 1.65, "along b": 1.63, "along c": 1.78}, "birefringence_at_long_wavelengths": 0.142, "birefringence_at_589_nm": 0.148, "abbe_number": 51, "onset_of_direct_absorption_at_1_per_μm_eV": 4.21, "onset_above_band_gap_eV": 0.3, "onset_of_direct_absorption_at_10_per_μm_eV": 6.87, "direct_absorption_at_589_nm_per_μm": 0, "efficiency_of_an_ideal_solar_cell_0.5_μm_thick_by_direct_absorption_percent": 0.0}, "structure": {"cell": {"a": 8.984, "b": 8.997, "c": 12.684}, "sites": [["Li", "8f", 0, 0.1211, 0.0662], ["V", "8f", 0, 0.1206, 0.7092], ["H", "16g", 0.0835, 0.1472, 0.4632], ["H", "16g", 0.2278, 0.0177, 0.939], ["P", "8e", 0.25, 0.1262, 0.25], ["O", "8d", 0.1638, 0, 0], ["O", "8f", 0, 0.1056, 0.8337], ["O", "8f", 0, 0.1675, 0.5096], ["O", "16g", 0.1485, 0.2202, 0.1794], ["O", "16g", 0.1574, 0.0293, 0.327]], "relaxed_in": "r²SCAN+U (U = 1 eV on V)", "starting_structure": "a measured one from the Crystallography Open Database"}, "ground_state": {"method": "r²SCAN+U", "program": "dft", "energy_above_hull_meV_per_atom": 16, "magnetic_order": "ferromagnetic", "kind_of_order_is_decided_in_this_method": false}, "notes_on_the_results": {"notes": ["Every transition is moved up by 1.71 eV, which makes the least direct gap 4.11 eV, as in HSE06. The band gap in HSE06 is 3.90 eV, and without phonons nothing is absorbed between the two.", "The transition across r²SCAN+U's least direct gap, at a point near k = (0.2, 0.27, 0.08), is forbidden or nearly so: its Kane energy 2|p|²/m is under 0.01 eV. No transition at that point up to 3.0 eV higher has a mean Kane energy of 1 eV.", "Some polarisation reaches 1 per μm at 4.18 eV, and each has done so by 6.13 eV. But they don't all reach it at once until 6.31 eV. By axis, it is first reached at 4.22 eV along a, 4.18 eV along b and 6.13 eV along c.", "Up to 11 eV, the mean ε₂, smoothed by 0.1 eV, has peaks of 0.14 at 4.3 eV and 2.8 at 7.7 eV.", "The remaining notes are on the crystal's structure and ground state.", "The magnetic order is undecided, since the lowest states are too close to rank with confidence.", "The gap depends on the order: in r²SCAN+U and on the same k-points, another state, with opposed spins and no net moment, has a gap that is 0.28 eV wider."]}, "run_times": {"this_property": ["HSE06 single point with band energies (56 atoms, 16 k-points, bands at 4 k-points, spin-polarised): 91 s on 16 vCPUs (AMD EPYC).", "r²SCAN+U single point with independent-particle optics (56 atoms, 72 k-points, 285 bands, k·p interpolation between the k-points, spin-polarised): 1.9 min on 16 vCPUs (AMD EPYC).", "r²SCAN+U single point with independent-particle optics (56 atoms, 72 k-points, 1 k-point for the optics, 92 empty bands, spin-polarised): 1.7 min on 16 vCPUs (AMD EPYC).", "Together these used 82 vCPU-minutes."]}}